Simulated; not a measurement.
{"formula": "Nd2Ti2O5S2", "space_group": "I4/mmm", "property": "point defect", "of": {"defect": "Zr on Nd's site"}, "method": {"name": "HSE06 supercell at one k-point, with the atoms held where r²SCAN left them after a search in PBEsol, and corrected for its size", "program": "VASP 6.6.1, with our DFT code for the band gap and the permittivities, and pydefect 0.10.1 for the correction"}, "notes": ["Charges from +1 to −1 were calculated, in a supercell of 99 atoms whose images lie 11.5 Å apart. There, at one mean-value k-point, away from Γ, VASP relaxed ten defect structures with PBEsol, and then, with r²SCAN, the best at each charge that the defect held. A relaxation stops, often at its first step in the second functional, once it is predicted to gain under 4 meV more in the first or 8 meV in the second, and that gain is counted. One that runs out of steps may have up to 50 meV left. The size correction (after Kumagai and Oba) uses a static permittivity of 24 to 117 by axis.", "Only the nearest neighbours are listed, so longer bonds may be left out.", "The remaining notes are on the crystal's structure and ground state.", "Nd is calculated as trivalent, with its 4f electrons held in the core, so their moment and levels are left out. Its PAW file is pslibrary's, regenerated with an added f projector that was set by agreement with VASP.", "The gap in r²SCAN is typically 20 to 30% too narrow, by our tests."], "caution": "Some of these results are doubtful; see the notes after them.", "structure": {"cell": {"a": 3.847, "c": 23.306}, "sites": [["Nd", "4e", 0, 0, 0.3349], ["Ti", "4e", 0, 0, 0.0769], ["O", "2a", 0, 0, 0], ["O", "8g", 0, 0.5, 0.0958], ["S", "4e", 0, 0, 0.2032]], "relaxed_in": "r²SCAN", "starting_structure": "a measured one from the Crystallography Open Database"}, "values": {"host_band_gap_eV": 2.03, "stable_charges": [1, 0], "further_charges_may_be_stable": true, "transition_levels": [{"charges": "+1/0", "above_valence_band_eV": null, "below_conduction_band_eV": null}]}, "ground_state": {"method": "r²SCAN", "program": "our DFT code", "energy_above_hull_meV_per_atom": 0, "magnetic_order_without_4f_moments": "none"}, "notes_on_the_results": {"notes": ["VASP then ran HSE06 on two of the defect's structures and on the perfect cell, with the atoms held. Those are the states that were stable in r²SCAN or might become so, with any other spin that lay lowest in PBEsol but that neither of the two could hold, and the hybrid hasn't tested any other charge. The valence-band top is the perfect cell's highest level, moved by r²SCAN's step from its k-point to the true top, and the gap of 2.0 eV is HSE06's by our DFT code. The 4f electrons of Nd are held in the core, so any band edge, level or trapping that they would bring is left out.", "A carrier is widely spread in the hybrid. In so small a cell its exchange with itself and the size correction then make its level too deep, so that isn't settled.", "As the Fermi level rises through the gap, the defect's charge goes from +1 to 0. (+1/0) isn't settled, and came out 1.91 eV above the valence-band top and 0.11 eV below the conduction-band bottom. No negative state was found to be stable in the gap (but no starting structure put a second electron into the first one's distortion).", "Counting from the valence-band top, the study from r²SCAN's energies, in the same gap, has (+1/0) at 1.92 eV. That study's energy at a charge of 0 isn't plain r²SCAN's, whose self-interaction tends to spread a carrier. The trapped electron's energy is taken from its orbital, as calculated in the same structure without that carrier. Not all of that study's levels are settled.", "At a charge of +1, it has 4 O at 2.23 Å and 4 S at 2.79 Å, where Nd had 4 O at 2.51 Å and 5 S at 2.86 to 3.07 Å (of which 1 S is now 3.29 Å away), and lies 0.3 Å off the site. At a charge of 0, with one unpaired electron and 42% of the atoms' spin on two Ti, it has 4 O at 2.22 Å and 4 S at 2.79 Å, where Nd had 4 O at 2.51 Å and 5 S at 2.86 to 3.07 Å (of which 1 S is now 3.37 Å away), and lies 0.3 Å off the site.", "At a charge of 0 a carrier has a wide orbital, which in so small a cell gains up to 0.08 eV too much by exchange with itself, so it may be bound that much less.", "Where Zr has a partly filled d or f shell, its levels are less sure, since its structures and spins come from semilocal functionals, and a hybrid too can misplace such a shell. At a charge of −1 the extra electrons spread widely from each of the search's usual starting structures that settled in PBEsol, whose conduction band lies too low. So four distorted starting structures were relaxed again at a k-point where that band lies 0.41 eV higher. None gave a settled structure with those electrons localised in the gap. A DX centre isn't ruled out."], "on_the_method": {"known_error": "Twenty donors' levels were 0.13 eV from measured ones on average, but the eight deeper than 0.1 eV were 0.3 off and the worst 1.2."}}, "run_times": {"this_property": ["Our DFT code, r²SCAN single point (11 atoms, 49 k-points): 8 s on 4 vCPUs (Intel Xeon).", "Our DFT code, HSE06 single point with band energies (11 atoms, 147 k-points, bands at 2 k-points): 2.1 min on 16 vCPUs (Intel Xeon).", "Our DFT code, r²SCAN single point with band energies (11 atoms, 144 k-points, bands at 4 k-points): 9 s on 4 vCPUs (Intel Xeon).", "Our DFT code, r²SCAN DFPT Γ-point phonons, permittivity and Born charges with their ground state (11 atoms, 128 k-points, 512-point k-mesh for the field's response in a reduced basis, 1,536-point k-mesh for the sum of the electric susceptibility): 11 min on 16 vCPUs (AMD EPYC).", "pydefect, finite-size charge corrections, 13 runs: 2 to 4 s each on 4 vCPUs, summing to 37 s.", "Its runs, timed or not, include those on the perfect crystal, and the semilocal search for the defect's structures."]}}